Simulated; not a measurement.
{"material": "amorphous Ti₇₇Ba₂₃ oxide", "family": "optical oxide films and glasses", "design": {"base": "Ti", "second": "Ba", "second_percent": 23, "third": null, "third_percent": 0, "fourth": null, "fourth_percent": 0}, "nominal_atomic_percent": {"Ba": 8.3, "O": 63.9, "Ti": 27.8}, "method": "One cell of this glass, which learned potentials quenched from the melt and DFT then relaxed. One cell's values scatter about the glass's. Springs kept the hot anions from pairing. So fast a quench leaves more disorder than a real glass has, and the composition may really crystallise or unmix. VASP then calculated the cells in r²SCAN+rVV10 at one k-point, without spin. A cell counts as relaxed if no force is over 0.15 eV/Å. A learned potential proposes how the ions follow a strain or a field, and directions in which it slides are pinned. That can leave one cell's modulus a fifth too high. The moduli are Voigt's averages, an upper bound. Neighbours are counted within 1.32 times the cation's usual distance to its three nearest anions, and their means are over the cations. The mean bond length averages each kind of bond's median. The formation energy is from the elements' crystals and molecules, whose runs had their own cutoff and k-meshes, with no correction. The electrons' responses are plain r²SCAN's. The spectrum is of independent electrons on a finer mesh, with the empty bands raised by HSE06's shift. Tauc's line is fitted where α is 30,000 to 200,000 per cm, and no gap is given where it ends well below the cells' lowest transitions. The index is at 633 nm, from ε∞ in a finite field, with that spectrum's dispersion.", "check_against_measurements": {"summary": "Against measurements on dense films and bulk glasses of oxides and oxynitrides, this method's mean error, and its root-mean-square error in a change, were: density 1% low and 5% (45 cases); Young's modulus 18% low and 21% (29 cases); index 1% high and 3% (34 cases); dielectric constant κ 3% low and 37% (76 cases); Tauc gap 13% low and 23% (31 cases, and 1 with no value). Over amorphous materials of all sorts, they were 1% high and 2% for 50 bond lengths, and 1% high and 13% for 53 coordination numbers. No formation energy or thermal conductivity was compared.", "properties": {"density": {"bar": "met", "least_change_taken_as_resolved": "12%"}, "Young's modulus": {"bar": "missed, with an error in a change of 21% (23% among films), against a bar of 11% and 64% for predicting no change", "least_change_taken_as_resolved": "26%"}, "refractive index": {"bar": "missed, with an error in a change of 4.1% among films, against a bar of 3.5% and 19% for predicting no change", "least_change_taken_as_resolved": "7%"}, "dielectric constant κ": {"bar": "missed, with an error in a change of 37% (45% among films), against a bar of 15% and 90% for predicting no change", "least_change_taken_as_resolved": "57%"}, "Tauc gap": {"bar": "missed, with an error in a change of 23%, against a bar of 9% and 39% for predicting no change", "least_change_taken_as_resolved": "26%"}, "mean bond length": {"bar": "missed, with an error in a change of 2.7% among films, against a bar of 2% and 22% for predicting no change", "least_change_taken_as_resolved": "4%"}, "mean coordination number": {"bar": "missed, with an error in a change of 13% (15% among films), against a bar of 10% and 69% for predicting no change", "least_change_taken_as_resolved": "17%"}}}, "atoms_in_the_cell": {"Ba": 9, "O": 65, "Ti": 28}, "density_g_per_cm3": 4.331, "youngs_modulus_gpa": 85.762, "mean_coordination": 6.216, "mean_bond_length_angstrom": 2.237, "formation_energy_ev_per_atom": -3.362, "bulk_modulus_gpa": 61.037, "shear_modulus_gpa": 33.876, "failures": [], "structure_from_the_learned_potential": {"cubic_cell_side_angstrom": 11.151, "positions_angstrom": {"Ba": [[10.464, 2.547, 1.708], [9.105, 4.129, 9.6], [8.194, 8.901, 3.111], [5.955, 9.815, 6.995], [6.697, 1.954, 4.008], [1.499, 8.962, 4.061], [5.236, 6.47, 9.747], [9.205, 8.701, 10.252], [4.887, 6.087, 4.554]], "O": [[2.972, 5.079, 2.982], [9.693, 6.841, 7.794], [2.387, 7.807, 1.77], [1.41, 2.29, 10.076], [8.73, 2.905, 7.254], [9.04, 10.179, 8.085], [6.489, 4.503, 0.096], [5.879, 0.944, 1.476], [4.217, 8.57, 4.05], [5.788, 10.885, 9.935], [3.072, 2.275, 6.862], [7.548, 6.077, 3.107], [7.462, 5.294, 8.119], [3.118, 3.743, 8.866], [10.269, 4.948, 5.891], [2.626, 11.095, 10.719], [9.061, 5.111, 0.86], [4.744, 2.169, 10.464], [7.328, 5.999, 5.785], [10.159, 7.864, 1.675], [10.184, 10.124, 4.496], [8.152, 8.734, 6.09], [0.002, 8.679, 6.573], [0.343, 0.285, 0.446], [9.897, 0.592, 6.369], [1.46, 0.848, 8.095], [1.256, 6.933, 7.863], [1.492, 0.827, 5.35], [2.925, 4.43, 5.73], [5.736, 9.434, 2.204], [7.929, 2.691, 1.727], [1.007, 5.442, 1.603], [7.114, 0.849, 7.729], [4.064, 0.001, 5.301], [9.916, 2.058, 4.262], [5.801, 3.199, 8.081], [0.559, 9.745, 9.218], [7.001, 7.931, 8.455], [5.367, 3.47, 2.275], [6.437, 10.525, 4.437], [7.3, 7.186, 0.377], [4.59, 9.124, 0.015], [9.679, 7.155, 4.956], [7.336, 2.072, 10.199], [10.119, 1.247, 9.346], [8.244, 3.849, 4.993], [1.131, 6.486, 4.862], [4.121, 0.211, 8.154], [4.618, 6.715, 1.462], [2.607, 2.053, 1.346], [10.284, 5.311, 3.157], [3.229, 10.381, 2.321], [0.509, 4.329, 8.794], [7.917, 10.223, 0.742], [0.977, 3.449, 3.89], [4.597, 5.718, 7.338], [3.517, 2.398, 3.952], [2.492, 6.289, 10.483], [5.637, 3.791, 5.722], [10.837, 6.416, 10.493], [2.349, 9.669, 6.628], [3.429, 4.282, 0.572], [0.717, 0.44, 2.885], [3.242, 8.833, 8.89], [0.529, 2.906, 6.559]], "Ti": [[1.574, 8.811, 8.015], [8.976, 0.842, 7.944], [4.257, 4.043, 7.164], [1.051, 5.925, 9.41], [3.622, 3.375, 2.4], [4.793, 10.253, 3.806], [8.798, 5.6, 4.393], [1.991, 0.326, 1.448], [7.951, 7.005, 7.309], [1.026, 5.204, 3.568], [10.473, 6.235, 1.259], [7.162, 4.179, 6.668], [0.621, 0.419, 9.795], [3.92, 10.311, 9.747], [6.024, 1.606, 9.066], [2.886, 0.307, 6.682], [2.811, 6.091, 1.166], [9.643, 9.697, 6.333], [7.324, 5.697, 1.216], [6.219, 10.513, 0.651], [11.024, 0.618, 4.531], [6.509, 2.655, 0.733], [4.157, 8.507, 1.664], [10.894, 6.707, 6.278], [1.562, 2.75, 8.171], [2.253, 2.852, 5.202], [9.96, 3.125, 5.874], [3.14, 2.898, 10.605]]}}, "structure_relaxed_by_dft": {"cubic_cell_side_angstrom": 11.151, "positions_angstrom": {"Ba": [[10.494, 2.58, 1.706], [9.12, 4.138, 9.602], [8.185, 8.883, 3.112], [5.963, 9.823, 6.997], [6.685, 1.957, 4.003], [1.479, 8.969, 4.054], [5.255, 6.455, 9.755], [9.216, 8.694, 10.251], [4.897, 6.059, 4.536]], "O": [[2.984, 5.077, 2.976], [9.682, 6.831, 7.809], [2.388, 7.797, 1.788], [1.388, 2.294, 10.084], [8.71, 2.912, 7.265], [9.046, 10.188, 8.091], [6.509, 4.5, 0.094], [5.885, 0.943, 1.474], [4.214, 8.554, 4.032], [5.779, 10.88, 9.933], [3.063, 2.272, 6.854], [7.549, 6.052, 3.109], [7.448, 5.295, 8.128], [3.115, 3.726, 8.863], [10.258, 4.948, 5.912], [2.632, 11.118, 10.719], [9.097, 5.09, 0.867], [4.738, 2.165, 10.471], [7.334, 5.992, 5.78], [10.171, 7.873, 1.693], [10.175, 10.137, 4.496], [8.156, 8.737, 6.092], [11.132, 8.684, 6.576], [0.346, 0.286, 0.453], [9.871, 0.631, 6.369], [1.461, 0.858, 8.098], [1.243, 6.943, 7.864], [1.496, 0.848, 5.353], [2.933, 4.423, 5.72], [5.733, 9.43, 2.193], [7.938, 2.693, 1.723], [1.014, 5.433, 1.612], [7.096, 0.848, 7.726], [4.064, 11.134, 5.298], [9.927, 2.068, 4.245], [5.779, 3.193, 8.09], [0.554, 9.753, 9.216], [7.008, 7.935, 8.463], [5.374, 3.476, 2.263], [6.44, 10.515, 4.428], [7.332, 7.163, 0.378], [4.584, 9.124, 0.017], [9.678, 7.155, 4.955], [7.332, 2.071, 10.186], [10.121, 1.268, 9.343], [8.246, 3.841, 4.994], [1.123, 6.497, 4.868], [4.118, 0.206, 8.153], [4.615, 6.714, 1.445], [2.601, 2.056, 1.348], [10.297, 5.326, 3.166], [3.23, 10.382, 2.316], [0.52, 4.335, 8.808], [7.91, 10.212, 0.738], [0.98, 3.447, 3.895], [4.609, 5.714, 7.332], [3.535, 2.397, 3.944], [2.504, 6.292, 10.477], [5.64, 3.776, 5.728], [10.842, 6.425, 10.501], [2.328, 9.681, 6.621], [3.416, 4.278, 0.567], [0.73, 0.451, 2.891], [3.23, 8.835, 8.889], [0.51, 2.913, 6.567]], "Ti": [[1.566, 8.814, 8.016], [8.958, 0.847, 7.954], [4.247, 4.037, 7.159], [1.054, 5.937, 9.412], [3.628, 3.376, 2.39], [4.789, 10.243, 3.805], [8.803, 5.595, 4.398], [1.999, 0.325, 1.438], [7.95, 7.004, 7.31], [1.036, 5.206, 3.575], [10.491, 6.243, 1.266], [7.159, 4.18, 6.676], [0.607, 0.433, 9.795], [3.917, 10.306, 9.747], [6.007, 1.604, 9.062], [2.884, 0.31, 6.677], [2.817, 6.088, 1.16], [9.635, 9.715, 6.33], [7.363, 5.67, 1.218], [6.212, 10.508, 0.646], [11.026, 0.627, 4.522], [6.52, 2.65, 0.725], [4.156, 8.502, 1.671], [10.887, 6.7, 6.276], [1.546, 2.751, 8.164], [2.26, 2.838, 5.179], [9.936, 3.109, 5.877], [3.127, 2.888, 10.602]]}}, "run_times": ["melt and quench on the learned potential PET-MAD-S 1.6 (with VASP's single points, to correct its pressure), 6 runs (100 to 102 atoms): 5,471 to 10,446 s each on 4 vCPUs (AMD EPYC, Intel Xeon).", "r²SCAN+rVV10 relaxation in VASP, 6 runs (100 to 102 atoms): 518 to 841 s each on 16 vCPUs (AMD EPYC, Intel Xeon).", "r²SCAN response to a field in VASP, 4 runs (100 to 102 atoms): 1,205 to 2,543 s each on 16 vCPUs (AMD EPYC, Intel Xeon).", "r²SCAN+rVV10 force constants in VASP, 4 runs (100 to 102 atoms): 703 to 1,462 s each on 16 vCPUs (AMD EPYC, Intel Xeon).", "r²SCAN+rVV10 elastic constants in VASP, 6 runs (100 to 102 atoms): 1,264 to 3,909 s each on 16 vCPUs (AMD EPYC, Intel Xeon).", "HSE06 levels in VASP, 4 runs (100 to 102 atoms): 213 to 497 s each on 16 vCPUs (AMD EPYC, Intel Xeon).", "r²SCAN optical spectrum in VASP, 4 runs (100 to 102 atoms): 766 to 1,195 s each on 16 vCPUs (AMD EPYC, Intel Xeon)."]}